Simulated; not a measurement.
{"formula": "BaAu2In", "space_group": "Pnma", "property": "Bader charges", "method": {"name": "r²SCAN, with Bader's analysis of the density", "program": "our DFT code", "known_error": "In our tests on over 100 crystals, our DFT code's and VASP's mean charges of an element differed by 0.01 e in the median, and by about 0.3 e at most, in perchlorates, where our DFT code's match a calculation with all the electrons."}, "notes": ["A Bader charge is not an oxidation state: in a salt it's usually smaller, and in an alloy it also counts how the atoms share the space.", "Our own script averages the atoms' charges, and gives any maximum of the density on a bond between two like atoms of a non-metal or metalloid to those atoms.", "Electrons between the atoms, as in an electride, count as an atom's unless the density has a maximum there.", "The values leave out spin–orbit coupling."], "structure": {"cell": {"a": 8.209, "b": 7.256, "c": 7.217}, "sites": [["Ba", "4c", 0.0099, 0.25, 0.1678], ["Au", "8d", 0.1802, 0.0558, 0.566], ["In", "4c", 0.3614, 0.25, 0.8394]], "relaxed_in": "r²SCAN", "starting_structure": "a calculated one from the Alexandria database"}, "values": {"mean_charges_e": {"Ba": 1.34, "Au": -0.88, "In": 0.43}, "mean_basin_volumes_Å3": {"Ba": 27.0, "Au": 28.9, "In": 22.8}}, "ground_state": {"method": "r²SCAN", "program": "our DFT code", "energy_above_hull_meV_per_atom": 42, "magnetic_order": "none"}, "run_times": {"this_property": ["Our DFT code, r²SCAN single point with Bader charges (16 atoms, 200 k-points): 51 s on 16 vCPUs (Intel Xeon)."]}}